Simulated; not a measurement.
{"formula": "TaCuAu", "space_group": "P-6m2", "property": "optical response and colour of a metal", "method": {"name": "r²SCAN", "program": "dft", "known_error": "In our tests on 21 metals, its reflectance near 633 nm missed the measured one by 4 percentage points in the median, but by 19 to 28 in copper, TiN and AuAl₂, and in an earlier test by 38 in VN."}, "notes": ["The spectrum is that of independent particles, without local fields or spin–orbit coupling. The free electrons' damping isn't calculated, but taken as 0.1 eV. The transitions between bands are smeared by 0.1 eV, and their lifetimes, which would smooth peaks and dips, are left out.", "A reflectance is a flat surface's at normal incidence, and the colour is that of its mirror reflection in daylight. They and ε are means over polarisations. The film is free-standing and has that mean ε, and the sunlight is AM1.5G. The sphere is far smaller than the wavelength, and a value for a range is a mean over photon energy.", "r²SCAN puts the filled d bands of Cu and Au too high, so any transitions from them begin too low, in a true metal by some tenths of an eV.", "The lowest plasmon is taken as the first energy at which ε₁ rises through zero with an ε₂ under 2, or under 5 if that zero is sharp. The strongest peak of energy loss can lie far higher. Over 8 eV ε₁ often grazes zero, so the plasmon can be many eV wide, and another zero could have counted. Its energy hasn't been tested against measurement."], "structure": {"cell": {"a": 4.434, "c": 2.706}, "sites": [["Ta", "1a", 0, 0, 0], ["Cu", "1d", "1/3", "2/3", 0.5], ["Au", "1f", "2/3", "1/3", 0.5]], "relaxed_in": "r²SCAN", "starting_structure": "a calculated one from the Alexandria database"}, "values": {"unscreened_plasma_energy_of_free_electrons_eV": 4.88, "least_unscreened_plasma_energy_over_polarisations_eV": 3.06, "polarisation_of_plasmon_and_onset": "along c", "lowest_plasmon_eV": 14.56, "interband_onset_eV": null, "reflectance_percent": {"450 nm": 60, "550 nm": 64, "633 nm": 64, "650 nm": 64}, "permittivity_at_633_nm": {"ε1": -0.99, "ε2": 39}, "interband_ε2": {"0.5 eV": 12, "0.75 eV": 13, "1 eV": 17, "1.25 eV": 21, "1.5 eV": 33, "2 eV": 38, "3 eV": 15, "5 eV": 8.5}, "plasmonic_quality_−ε1/ε2_at_633_nm": 0.03, "colour_CIELAB": {"L*": 84, "a*": -1, "b*": 3, "C*": 3}, "sunlight_absorbed_by_an_opaque_piece_percent": 41, "daylight_through_a_10_nm_film_percent": 13, "width_of_hyperbolic_range_eV": 0.14, "absorption_of_a_small_sphere_in_water_um2_per_um3": {"400 to 700 nm": 11, "700 to 1350 nm": 2.9}, "mean_interband_ε2_from_800_to_2500_nm": 19}, "ground_state": {"method": "r²SCAN", "program": "dft", "energy_above_hull_meV_per_atom": 85, "magnetic_order": "none"}, "notes_on_the_results": {"notes": ["The free electrons' plasma energy is 4.88 eV (3.1 across c and 7.3 along c). The plasmon is given for light polarised along c, where the crystal conducts best. That polarisation's ε₁ first rises through zero at 1.07 eV, but with an ε₂ of 19 that is too damped to count as a plasmon. The lowest zero that is sharp, or has little loss, is the plasmon at 14.56 eV.", "Up to 8 eV, the mean ε₂ of the transitions between bands has local peaks of 47 at 1.8 eV and 9.5 at 6.2 eV. For light polarised along c, the ε₂ of the transitions between bands is already over 1 at 0.3 eV, the lowest energy that is looked at, so no onset is given. A clear window, in which it stays under 1 just above the plasmon, is looked for only where the plasmon lies under 5 eV.", "At 633 nm, by axis, ε is 9.3 + 34i across c and −22 + 49i along c. Depending on the polarisation, it reflects 59% across c and 74% along c, a contrast of 15 points.", "The absorption of a small sphere of it in water has no strong, clear peak between 0.5 and 5 eV, but rises to 57 μm² per μm³ by 5 eV. The sphere's plasmon needs ε₁ near −3.5 and a small ε₂.", "From 0.77 eV to 0.91 eV the crystal is hyperbolic: ε₁ is negative for one polarisation and positive for another, and in both larger in size than ε₂. The loss matters least at 0.86 eV, where ε is 20 + 19i across c and −28 + 20i along c. Its lower end is set by the positive ε₁, and just beyond it ε is 17 + 17i across c. Its upper end is set by the negative ε₁, and just beyond it ε is −19 + 19i along c."]}, "run_times": {"this_property": ["r²SCAN single point with independent-particle optics (3 atoms, 1,600 k-points, 46 bands, k·p interpolation between the k-points): 34 s on 4 vCPUs (Intel Xeon)."]}}